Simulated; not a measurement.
{"formula": "Sc3MnRh4", "space_group": "P4/mmm", "property": "orbital make-up of the electronic states", "method": {"name": "r²SCAN, with Löwdin's projections of the states", "program": "our DFT code", "known_error": "In our tests on 61 crystals, our DFT code and VASP agreed within 0.05 eV on a centre and 1 point on a share nine times in ten, but another choice of orbitals often changes a share by 10 to 60% of itself, and typically moves a centre by 0.1 eV, or by 0.3 for an early metal's d and 0.7 for a metal's p."}, "notes": ["Our DFT code projects the states on free atoms' orbitals, made orthogonal by Löwdin's method, and our own script averages over energy, so counts and shares are approximate.", "A shell's centre is the mean energy of the middle 80% of its filled states, over all its element's atoms, and its marks are the means around their 10% and 90% points. Its count includes its share of the bonds, so a formally empty shell has one too.", "Energies are from the Fermi level, and states are counted down to −12 eV, or −17 for Sc 3d. A shell may have gaps between its marks, so its centre is a mean and needn't be a level. Weight in a distant band can pull a mark far out, and the centre too.", "Densities of states are of both spins, and are converged to about 5%, except beside narrow peaks and in dips. Those at the Fermi level are averaged over about 0.1 eV, so beside a steep edge they take in its tail.", "The rest of the states lies in shells that aren't named, such as most elements' outer s, or in no orbital, as between the atoms. Most metals' empty p shells aren't projected on, so their neighbours' counts and shares take in part of that weight.", "The d shell of Sc is wide enough to take in part of the neighbours' states, so its weight in the filled states and at the Fermi level can be too high.", "The remaining notes are on the crystal's structure and ground state.", "r²SCAN can give a metal moments that are too large, or that the real one lacks, and can choose the wrong order."], "values": {"filled_shells": {"Sc 3d": {"electrons_per_atom": 1.8, "centre_eV": -2.52, "lower_mark_eV": -4.1, "upper_mark_eV": -0.6}, "Mn 3d": {"electrons_per_atom": 5.5, "centre_eV": -2.71, "lower_mark_eV": -4.3, "upper_mark_eV": -0.9}, "Rh 4d": {"electrons_per_atom": 8.5, "centre_eV": -2.63, "lower_mark_eV": -4.0, "upper_mark_eV": -1.2}}, "states_at_the_fermi_level_per_eV_per_atom": 0.25, "mean_states_per_eV_per_atom_in_ranges_from_the_fermi_level": {"−1.5 to 0 eV": 0.71, "−0.3 to 0 eV": 0.34, "0 to 0.3 eV": 0.23, "0 to 1.5 eV": 0.52}, "shares_at_the_fermi_level_percent": {"Sc 3d": 29, "Rh 4d": 27, "Mn 3d": 8, "the rest": 36}, "states_at_the_fermi_level_per_eV_per_atom_of_its_element": {"Sc 3d": 0.19, "Mn 3d": 0.16, "Rh 4d": 0.13}}, "structure": {"cell": {"a": 3.183, "c": 12.568}, "sites": [["Sc", "1a", 0, 0, 0], ["Sc", "2g", 0, 0, 0.2589], ["Mn", "1b", 0, 0, 0.5], ["Rh", "2h", 0.5, 0.5, 0.1275], ["Rh", "2h", 0.5, 0.5, 0.3814]], "relaxed_in": "r²SCAN", "starting_structure": "a calculated one from the Alexandria database"}, "ground_state": {"method": "r²SCAN", "program": "our DFT code", "energy_above_hull_meV_per_atom": 26, "magnetic_order": "ferromagnetic"}, "notes_on_the_results": {"notes": ["Within 1.5 eV of the Fermi level the density of states, per eV and atom and averaged over about 0.1 eV, is highest (1.32) at the lower end of that range. Within 1.5 eV of the Fermi level it is lowest (0.23) at +0.15 eV.", "The remaining notes are on the crystal's structure and ground state.", "Another structure of this formula, one built by analogy with a form of Sc₃Rh₄Ga, in space group R-3m, lies 23 meV per atom below the crystal."]}, "run_times": {"this_property": ["Our DFT code, r²SCAN single point with density of states (8 atoms, 363 k-points, 2,646-point k-mesh for the density of states, spin-polarised): 26 s on 16 vCPUs (AMD EPYC)."]}}